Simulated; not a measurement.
{"formula": "FePd2Se2", "space_group": "Ibam", "property": "Bader charges", "method": {"name": "r²SCAN, with Bader's analysis of the density", "program": "our DFT code", "known_error": "In our tests on over 100 crystals, our DFT code's and VASP's mean charges of an element differed by 0.01 e in the median, and by about 0.3 e at most, in perchlorates, where our DFT code's match a calculation with all the electrons."}, "notes": ["A Bader charge is not an oxidation state: in a salt it's usually smaller, and in an alloy it also counts how the atoms share the space.", "Our own script averages the atoms' charges, and gives any maximum of the density on a bond between two like atoms of a non-metal or metalloid to those atoms.", "Electrons between the atoms, as in an electride, count as an atom's unless the density has a maximum there.", "The remaining notes are on the crystal's structure and ground state.", "r²SCAN can give a metal moments that are too large, or that the real one lacks, and can choose the wrong order."], "caution": "The crystal's structure or ground state is in some doubt; see the notes after the results.", "values": {"mean_charges_e": {"Fe": 0.65, "Pd": 0.07, "Se": -0.4}, "mean_basin_volumes_Å3": {"Fe": 10.6, "Pd": 16.7, "Se": 19.8}}, "structure": {"cell": {"a": 6.147, "b": 10.888, "c": 4.985}, "sites": [["Fe", "4a", 0, 0, 0.25], ["Pd", "8j", 0.1249, 0.3907, 0], ["Se", "8j", 0.2185, 0.1453, 0]], "relaxed_in": "r²SCAN", "starting_structure": "a calculated one from the Materials Project"}, "ground_state": {"method": "r²SCAN", "program": "our DFT code", "energy_above_hull_meV_per_atom": 90, "magnetic_order": "antiferromagnetic"}, "notes_on_the_results": {"notes": ["The remaining notes are on the crystal's structure and ground state.", "In its magnetic order, a distortion strains the crystal by up to 0.5% and shifts atoms by up to 0.06 Å, which is averaged out in the structure that is given."]}, "run_times": {"this_property": ["Our DFT code, r²SCAN single point with Bader charges (20 atoms, 320 k-points, spin-polarised): 2.7 min on 16 vCPUs (AMD EPYC)."]}}